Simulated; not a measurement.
{"fragment": "ring-C6", "formula": "C6", "abbreviations": {"ring-C6": "a ring of bare carbon atoms, C6"}, "face": "θ-CuAl₂(001)", "about": "Part of a survey of atoms and small clusters of C, B, Si and P, some with N or O, which a precursor or co-reactant might leave in the thermal atomic layer deposition of CuAl2 on itself. The slab was cut from the crystal at rev-vdW-DF2's lattice (a = 6.044, c = 4.870 Å), and is 7.1 Å thick, with its lowest 55% of atoms held and Al outermost. In rev-vdW-DF2 it had the lowest surface energy of 29 endings of 9 low-index faces that aren't polar, each in its smallest cell, at chemical potentials midway between those of the film's equilibria with its two neighbouring solids. In rev-vdW-DF2's tests of this slab with Cl, CO and an adatom, a finer k-mesh than the energies' moved an energy of adsorption by up to 0.07 eV (5.8%), a wider cell (where the site was the same) by 0.02 eV (1.8%), and more held layers by 0.10 eV (8.0%), where the percentages are of those energies' mean size. The film is taken to be this form of the crystal, though it may grow in another, or be amorphous.", "method": "Plane-wave PAW DFT. rev-vdW-DF2 made the structures and vibrations, from starts that learned potentials proposed, and r²SCAN+rVV10, optB88-vdW and RPBE are single points on those structures. optB88-vdW is close kin to rev-vdW-DF2, so their agreement shows little, and RPBE has no dispersion, so it binds large fragments too weakly. A star marks what is adsorbed. Each fragment is alone in its cell on a clean face, where a film that grows is crowded and rough. Energies are electronic, with no zero-point energy unless they say so. The slab is Al64Cu24, with its lowest 48 atoms held, in a cell of 1.46 nm² by 22.5 Å, with a dipole correction. Its k-mesh is 3×3 for structures and 3×3 for energies, which are extrapolated from a Gaussian smearing of 0.2 eV. Each energy had a search for lower electronic states. rev-vdW-DF2's also tested for a magnet, and the other methods have spin only where it found one. Free molecules and solids were relaxed in rev-vdW-DF2 too, in cells and meshes of their own, and each method has one cutoff for them and the slab. Atoms count as bonded within 1.22 times the sum of their covalent radii plus 0.1 Å, and hollows of different stacking aren't told apart. Wavenumbers are with the slab held still, so by the reduced mass the stretch of a bond to one of its atoms is too low, by up to about half where that atom is much the lighter.", "search": "The learned potential PET-MAD relaxed 112 starts, which were made by docking it at random sites. It then tried 96 changes to the lowest. Another learned potential relaxed 144 more starts. DFT relaxed 2 of the proposed structures.", "known_errors": ["Against 9 binding energies of H, O and small molecules on Ru, Rh and Ir, derived from measurements, the mean absolute error was 0.33 eV (29% of the mean size) in rev-vdW-DF2, 0.49 (43%) in r²SCAN+rVV10, 0.33 (29%) in optB88-vdW and 0.29 (25%) in RPBE. In rev-vdW-DF2, all of them were too strong. RPBE's error is mostly that of NH₃ and two alkanes, which it binds too weakly or not at all. In rev-vdW-DF2, 7 differences between them of over 0.2 eV (0.61 on average) were 25% off, and 100% had the right sign. So rev-vdW-DF2 missed our pass mark (0.2 eV and 25%, with differences under 50% off and 85% right in sign). Trends between faces are barely tested. No measured case had a halogen, a precursor or a large ligand, or was on Mo or a compound.", "No measured case had B, Si, P, a bare cluster or a C–C scission, and the error in an energy of formation grows with each atom.", "A random 75 early fragments were searched again, about three times as hard and from another seed. In rev-vdW-DF2 that found a state over 0.1 eV lower (3% of a mean formation energy) in 6 of them, by at most 0.8 eV. The larger ones among them had had about 50 to 65 starts on PET-MAD, where later ones have 112."], "first_starts_that_became_something_else_on_PET-MAD": {"[C]1[C][C]2[C][C]2[C]1*": 3}, "formation_energy_eV": {"reaction": "6 CH4(g) → ring-C6* + 12 H2(g)", "rev-vdW-DF2": 11.51, "r²SCAN+rVV10": 12.78, "optB88-vdW": 11.29, "RPBE": 13.15, "range": "1.86 eV, 15% of their mean size (1.49 eV without RPBE)", "signs": "agree"}, "formation_energy_per_atom_eV": {"rev-vdW-DF2": 1.92, "r²SCAN+rVV10": 2.13, "optB88-vdW": 1.88, "RPBE": 2.19}, "in_rev-vdW-DF2": {"bonded": "C to 1 Al (×2); C to 1 Al and 1 Cu; C to 2 Al (×3)", "bonds_to_the_slab_Å": {"C1–Al(s)": [1.99], "C2–Al(s)": [2.12], "C2–Cu(s)": [2.19], "C3–Al(s)": [1.98], "C4–Al(s)": [2.07, 2.17], "C5–Al(s)": [2.1, 2.12], "C6–Al(s)": [2.1, 2.37]}, "own_bonds_Å": {"C1–C2": 1.46, "C2–C3": 1.44, "C3–C4": 1.45, "C4–C5": 1.46, "C1–C6": 1.43, "C5–C6": 1.47}, "bader_charge_e": "not given, as its basins were doubtful", "work_function_eV": {"clean": 4.06, "with_it": 4.22}, "d_band_centre_of_the_bonded_atoms_when_clean_eV": -3.8, "largest_move_of_a_slab_atom_Å": 0.91, "poses_and_their_eV_above_it_on_the_structures_mesh": [["C to 1 Al (×2); C to 1 Al and 1 Cu; C to 2 Al (×3)", 0.0], ["C to 2 Al (×2); C to 1 Al (×2)", 0.65]], "structure_Å": "C1 0.00 0.00 1.21; C2 -0.12 1.45 1.11; C3 1.11 2.20 1.10; C4 2.40 1.57 1.25; C5 2.51 0.13 1.44; C6 1.27 -0.65 1.36; Al(s) -1.39 -0.88 0.09; Cu(s) -0.12 1.41 -1.08; Al(s) -1.90 2.36 0.40; Al(s) 0.97 3.96 0.21; Al(s) 2.06 0.46 -0.58; Al(s) 3.90 2.56 0.22; Al(s) 4.34 -0.58 0.63; Al(s) 1.28 -2.50 0.38"}, "notes_on_the_results": {"doubts": ["It moves an atom of the slab by 0.91 Å, so it doesn't simply lie on the face as that was cut."]}, "run_times": ["a search for a fragment's poses with the learned potential PET-MAD (94 atoms): 754 s on 16 vCPUs (Intel Xeon).", "relaxations with a learned potential, and not DFT (94 atoms): 30 s on one shared H100.", "rev-vdW-DF2 relaxation of a slab, 3 runs (88 to 94 atoms): 45 to 401 s each on 16 vCPUs (AMD EPYC, Intel Xeon).", "rev-vdW-DF2 single point on a slab, with a search for lower electronic states, 3 runs (88 to 94 atoms): 23 to 227 s each on 16 vCPUs (AMD EPYC).", "r²SCAN+rVV10 single point on a slab, with a search for lower electronic states, 2 runs (88 to 94 atoms): 96 to 153 s each on 16 vCPUs (AMD EPYC).", "optB88-vdW single point on a slab, with a search for lower electronic states, 2 runs (88 to 94 atoms): 29 to 46 s each on 16 vCPUs (AMD EPYC).", "RPBE single point on a slab, with a search for lower electronic states, 2 runs (88 to 94 atoms): 28 to 71 s each on 16 vCPUs (AMD EPYC, Intel Xeon).", "rev-vdW-DF2 force constants of an adsorbate by finite differences in the DFT code (94 atoms): 746 s on 16 vCPUs (AMD EPYC)."]}